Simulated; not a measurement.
{"formula": "Cs2KNaH4", "space_group": "P2/m", "property": "relaxed structure and formation energy", "method": {"name": "r²SCAN", "program": "dft", "known_error": "On compounds other than oxides and halides in our tests, it missed measured formation enthalpies by 0.06 eV per atom and volumes by 1.6% on average. Its competing phases and elements may have used any of our builds. Put on one zero, their energies agreed within 0.13 meV per atom in nine of ten, but about one magnetic run in fifty ended in another state."}, "notes": ["A learned potential took the relaxation's first steps, and DFT finished it. No distortion of lower symmetry was looked for, except any that an order of spins or orbitals brings, so the crystal may be unstable against one.", "The hull is built from a list of measured and predicted phases of these elements, in the same method. Most of those were relaxed by a learned potential and then loosely by DFT, which in a few left the potential's cell as it was.", "The formation energy leaves out zero-point energy, which matters with so much hydrogen.", "A label such as Cs1 counts that element's sites, in the structure's order.", "The formation energy is relative to bcc Cs, bcc K, bcc Na and H₂ molecules.", "Our list of phases has no other structure of this formula, so none was compared.", "The gap in r²SCAN is typically 20 to 30% too narrow, by our tests."], "values": {"formation_energy_eV_per_atom": -0.209, "energy_above_hull_meV_per_atom": 66, "cohesive_energy_eV_per_atom": 1.79, "band_gap_eV": 2.61, "gap_is_direct": true, "least_direct_gap_eV": 2.61, "density_g_per_cm3": 2.79, "volume_Å3_per_atom": 24.7, "magnetic_order": "none", "dimensions_of_bonding": 3, "is_polar": false, "nearest_neighbours_Å": {"Na–H": 2.62, "K–H": 2.79, "Cs–H": 3.02}, "neighbours": {"Cs1": "6 H (4 at 3.12 and 2 at 3.17 Å) [CsH₆ octahedron, angles 82 to 98°]", "Cs2": "6 H (2 at 3.02 and 4 at 3.05 Å) [CsH₆ octahedron, angles 80 to 100°]", "K": "6 H (2 at 2.79 and 4 at 2.82 Å) [KH₆ octahedron, angles 83 to 97°]", "Na": "6 H (2 at 2.62 and 4 at 2.75 Å) [NaH₆ octahedron, angles 84 to 96°]", "H1": "1 Na at 2.62 Å, 2 K at 2.82 Å and 3 Cs (2 at 3.05 and 1 at 3.17 Å)", "H2": "2 Na at 2.75 Å, 1 K at 2.79 Å and 3 Cs (1 at 3.02 and 2 at 3.12 Å)"}, "lowest_mixture_of_other_formulas": [{"formula": "CsH", "space_group": "Fm-3m", "share_of_atoms": 0.5, "formation_energy_eV_per_atom": -0.26, "structure_is_from": "the Materials Project"}, {"formula": "KH", "space_group": "Fm-3m", "share_of_atoms": 0.25, "formation_energy_eV_per_atom": -0.292, "structure_is_from": "the Materials Project"}, {"formula": "NaH", "space_group": "Fm-3m", "share_of_atoms": 0.25, "formation_energy_eV_per_atom": -0.288, "structure_is_from": "the Materials Project"}], "energy_above_that_mixture_meV_per_atom": 66}, "structure": {"cell": {"a": 6.99, "b": 4.093, "c": 7.275, "beta": 108.33}, "sites": [["Cs", "1a", 0, 0, 0], ["Cs", "1e", 0.5, 0.5, 0], ["K", "1f", 0, 0.5, 0.5], ["Na", "1g", 0.5, 0, 0.5], ["H", "2m", 0.2556, 0, 0.7087], ["H", "2n", 0.2713, 0.5, 0.2898]], "relaxed_in": "r²SCAN", "before_relaxation": {"source": "a calculated one from the Alexandria database", "space_group": "P2/m", "cell": {"a": 7.014, "b": 4.117, "c": 7.209, "beta": 108.51}, "sites": [["Cs", "1a", 0, 0, 0], ["Cs", "1e", 0.5, 0.5, 0], ["K", "1f", 0, 0.5, 0.5], ["Na", "1g", 0.5, 0, 0.5], ["H", "2m", 0.2562, 0, 0.7088], ["H", "2n", 0.2705, 0.5, 0.2886]]}}, "notes_on_the_results": {"notes": ["Through its 6 H, Na shares edges with 2 Na. That count leaves out Cs and K.", "No moments survive from a start with parallel spins.", "The band gap is direct, at Γ."]}, "run_times": {"relaxation_and_ground_state": ["The learned potential PET-MAD, first guess at the structure, which DFT may not use (8 atoms): 13 s on 4 vCPUs (AMD EPYC).", "r²SCAN single point, 2 runs (8 atoms): 12 s (50 k-points, spin-polarised) and 17 s (200 k-points) on 4 vCPUs (Intel Xeon).", "r²SCAN relaxation (8 atoms, 50 k-points, 5 steps): 15 s on 4 vCPUs (Intel Xeon).", "r²SCAN single point with band energies, 3 runs (8 atoms, 54 k-points): from 9 s (bands at 114 k-points) to 10 s (bands at 11 k-points) on 4 vCPUs (Intel Xeon), summing to 29 s.", "Together these used 5.7 vCPU-minutes."]}}